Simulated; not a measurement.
{"formula": "CsRbGeSeS2", "space_group": "C2/m", "property": "effective masses", "method": {"name": "r²SCAN+rVV10 without spin–orbit coupling or phonons, as the bare bands' conductivity masses, averaged over each edge's carriers at 300 K", "program": "The DFT code and BoltzTraP2 26.3.1", "known_error": "In our tests against HSE06 with spin–orbit coupling, r²SCAN's mean masses were 8% off for the electrons of 12 semiconductors and 13% off for the holes of nine, which were mostly too light."}, "notes": ["A carrier's mass is the harmonic mean over directions.", "The distance to the next band is the least at one k-point, among the states within 0.1 eV of the edge.", "Coordinates of k are in the reciprocal axes of the conventional cell.", "The remaining notes are on the crystal's structure and ground state.", "The gap in r²SCAN+rVV10 is typically 20 to 30% too narrow, by our tests."], "values": {"electron_mass_mₑ": 1.5, "electron_masses_by_direction_mₑ": {"at 18° from the normal to the bc plane": 0.94, "along b": 1.5, "at 18° from c": 3.5}, "electron_density_of_states_mass_mₑ": 1.6, "effective_density_of_conduction_states_at_300_K_per_cm3": 5e+19, "conduction_bottom_at": "zone-boundary point k = (1, 0, −0.5)", "distance_to_the_next_conduction_band_eV": 0.58, "hole_mass_mₑ": 1.7, "hole_masses_by_direction_mₑ": {"along b": 0.86, "at 10° from the normal to the ab plane": 2.5, "at 10° from a": 4.8}, "hole_density_of_states_mass_mₑ": 2.0, "effective_density_of_valence_states_at_300_K_per_cm3": 7.2e+19, "valence_top_at": "Γ", "distance_to_the_next_valence_band_eV": 0.1}, "structure": {"cell": {"a": 13.922, "b": 7.115, "c": 10.045, "beta": 127.04}, "sites": [["Cs", "4i", 0.196, 0, 0.8115], ["Rb", "4i", 0.4148, 0, 0.6483], ["Ge", "4i", 0.1185, 0, 0.1856], ["Se", "4i", 0.3051, 0, 0.2431], ["S", "4g", 0, 0.2363, 0], ["S", "4i", 0.1149, 0, 0.3969]], "relaxed_in": "r²SCAN+rVV10", "starting_structure": "a calculated one from the Open Quantum Materials Database"}, "ground_state": {"method": "r²SCAN+rVV10", "program": "dft", "energy_above_hull_meV_per_atom": 6, "magnetic_order": "none"}, "run_times": {"this_property": ["r²SCAN+rVV10 single point with band energies, 5 runs (12 atoms, 30 k-points): from 9 s (bands at 46 k-points) to 47 s (bands at 320 k-points) on 16 vCPUs (Intel Xeon), summing to 1.9 min.", "BoltzTraP2, band interpolation and Boltzmann transport (12 atoms, 7 bands, 557 irreducible k-points): 5 s on 4 vCPUs (AMD EPYC).", "Together these used 31 vCPU-minutes."]}}